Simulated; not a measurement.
{"formula": "C11H6O4", "space_group": "P-1", "property": "electric field gradients and quadrupole couplings", "method": {"name": "r²SCAN+rVV10", "program": "dft", "known_error": "In our tests on 74 crystals, 83 quadrupole couplings of various elements lay typically 10% from the measured ones, and within 25% four times in five, though small ones can be far off."}, "notes": ["The gradients are for atoms at rest. Vzz is the tensor's principal value of largest size. A coupling is the size of eQVzz/h, for the isotope's tabulated quadrupole moment Q (Stone, IAEA, INDC(NDS)-0833, 2021). A site's number counts its element's sites in the structure's order.", "Our tests had no ²H. Where water or a CH₃, NH₃ or NH₄ group turns, a measured coupling is an average, and can be far smaller.", "The remaining notes are on the crystal's structure and ground state.", "In a crystal of molecules, the gap in r²SCAN+rVV10 was typically 35 to 45% narrower than by G₀W₀ in our tests."], "caution": "Some of these results are doubtful; see the notes after them.", "values": {"sites": {"C1": {"Vzz_1e21_V_per_m2": -1.04, "asymmetry": 0.92}, "C2": {"Vzz_1e21_V_per_m2": -1.68, "asymmetry": 0.85}, "C3": {"Vzz_1e21_V_per_m2": -3.41, "asymmetry": 0.66}, "C4": {"Vzz_1e21_V_per_m2": 3.63, "asymmetry": 0.23}, "C5": {"Vzz_1e21_V_per_m2": 2.86, "asymmetry": 0.4}, "C6": {"Vzz_1e21_V_per_m2": -3.86, "asymmetry": 0.21}, "C7": {"Vzz_1e21_V_per_m2": -4.01, "asymmetry": 0.27}, "C8": {"Vzz_1e21_V_per_m2": 3.07, "asymmetry": 0.02}, "C9": {"Vzz_1e21_V_per_m2": 4.35, "asymmetry": 0.31}, "C10": {"Vzz_1e21_V_per_m2": 2.88, "asymmetry": 0.22}, "C11": {"Vzz_1e21_V_per_m2": 3.78, "asymmetry": 0.01}, "H1": {"Vzz_1e21_V_per_m2": 2.78, "asymmetry": 0.03, "isotope": "2H", "quadrupole_coupling_size_MHz": 0.192, "highest_NQR_line_MHz": 0.146}, "H2": {"Vzz_1e21_V_per_m2": 2.6, "asymmetry": 0.06, "isotope": "2H", "quadrupole_coupling_size_MHz": 0.179, "highest_NQR_line_MHz": 0.137}, "H3": {"Vzz_1e21_V_per_m2": 2.87, "asymmetry": 0.05, "isotope": "2H", "quadrupole_coupling_size_MHz": 0.198, "highest_NQR_line_MHz": 0.151}, "H4": {"Vzz_1e21_V_per_m2": 2.82, "asymmetry": 0.05, "isotope": "2H", "quadrupole_coupling_size_MHz": 0.195, "highest_NQR_line_MHz": 0.148}, "H5": {"Vzz_1e21_V_per_m2": 2.59, "asymmetry": 0.06, "isotope": "2H", "quadrupole_coupling_size_MHz": 0.179, "highest_NQR_line_MHz": 0.137}, "H6": {"Vzz_1e21_V_per_m2": 2.84, "asymmetry": 0.05, "isotope": "2H", "quadrupole_coupling_size_MHz": 0.196, "highest_NQR_line_MHz": 0.15}, "O1": {"Vzz_1e21_V_per_m2": 15.9, "asymmetry": 0.64, "Vzz_axis": "at 38° to its shortest bond (to C)", "isotope": "17O", "quadrupole_coupling_size_MHz": 9.87, "highest_NQR_line_MHz": 2.77}, "O2": {"Vzz_1e21_V_per_m2": -13.9, "asymmetry": 0.14, "Vzz_axis": "at 89° to its shortest bond (to C)", "isotope": "17O", "quadrupole_coupling_size_MHz": 8.58, "highest_NQR_line_MHz": 2.56}, "O3": {"Vzz_1e21_V_per_m2": 14.5, "asymmetry": 0.08, "Vzz_axis": "at 29° to its shortest bond (to C)", "isotope": "17O", "quadrupole_coupling_size_MHz": 8.99, "highest_NQR_line_MHz": 2.69}, "O4": {"Vzz_1e21_V_per_m2": -14.2, "asymmetry": 0.01, "Vzz_axis": "at 89° to its shortest bond (to C)", "isotope": "17O", "quadrupole_coupling_size_MHz": 8.8, "highest_NQR_line_MHz": 2.64}}}, "structure": {"cell": {"a": 7.896, "b": 7.829, "c": 7.877, "alpha": 68.87, "beta": 85.08, "gamma": 61.75}, "sites": [["C", "2i", 0.0065, 0.1409, 0.1137], ["C", "2i", 0.0079, 0.4027, 0.8353], ["C", "2i", 0.0485, 0.9924, 0.7367], ["C", "2i", 0.0819, 0.4283, 0.3284], ["C", "2i", 0.0989, 0.6886, 0.0512], ["C", "2i", 0.1945, 0.0774, 0.1539], ["C", "2i", 0.2131, 0.3235, 0.882], ["C", "2i", 0.2754, 0.3513, 0.3789], ["C", "2i", 0.2715, 0.9047, 0.3336], ["C", "2i", 0.2939, 0.6092, 0.1041], ["C", "2i", 0.3808, 0.4414, 0.2667], ["H", "2i", 0.0018, 0.6396, 0.5859], ["H", "2i", 0.3104, 0.9499, 0.4344], ["H", "2i", 0.3423, 0.2216, 0.507], ["H", "2i", 0.3756, 0.6798, 0.018], ["H", "2i", 0.3935, 0.7632, 0.3247], ["H", "2i", 0.5324, 0.3812, 0.3053], ["O", "2i", 0.1099, 0.8683, 0.3898], ["O", "2i", 0.2006, 0.9956, 0.715], ["O", "2i", 0.3005, 0.1567, 0.0506], ["O", "2i", 0.3171, 0.3861, 0.7922]], "relaxed_in": "r²SCAN+rVV10", "starting_structure": "a measured one from the Crystallography Open Database"}, "ground_state": {"method": "r²SCAN+rVV10", "program": "dft", "energy_above_hull_meV_per_atom": 239, "magnetic_order": "none"}, "notes_on_the_results": {"notes": ["By Löwdin's projections, O1's p orbital along the axis of Vzz holds 1.26 electrons, and the two across it 1.71 each on average; O3's p orbital along the axis of Vzz holds 1.28 electrons, and the two across it 1.68 each on average; O4's p orbital along the axis of Vzz holds 1.79 electrons, and the two across it 1.47 each on average. These counts move charge from anions to cations, so they compare only between sites with like neighbours, and to about 0.03 electron. In our tests such counts followed large changes of a gradient, but not always those of about 10%.", "Where the asymmetry is near 1, Vzz's sign and axis say little.", "The remaining notes are on the crystal's structure and ground state.", "Its volume ends 8% smaller than in the measured structure from which it began. The calculation leaves out thermal and zero-point expansion."]}, "run_times": {"this_property": ["r²SCAN+rVV10 single point with electric field gradients (42 atoms, 120 k-points): 19 s on 16 vCPUs (AMD EPYC).", "r²SCAN+rVV10 single point (42 atoms, 120 k-points): 32 s on 16 vCPUs (AMD EPYC).", "Together these used 14 vCPU-minutes."]}}